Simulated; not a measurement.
{"formula": "CaMgAu2Zn2", "space_group": "P-3m1", "property": "plasma frequency and Fermi velocity", "method": {"name": "r²SCAN", "program": "The DFT code and BoltzTraP2 26.3.1", "known_error": "In our tests on 28 metals, its plasma frequencies missed the measured ones by 13% in the median and were mostly too high, most of all in the magnets Fe and FeSn, at 1.7 and 2.6 times the measured."}, "notes": ["BoltzTraP2 interpolated the bands from 572 irreducible k-points. The sums over the Fermi surface are at 300 K, without spin–orbit coupling. The plasma frequency is Drude's, unscreened. All electrons are taken to have one mean free path λ, which isn't calculated. Correlations that make electrons heavier are left out."], "structure": {"cell": {"a": 4.468, "c": 6.772}, "sites": [["Ca", "1a", 0, 0, 0], ["Mg", "1b", 0, 0, 0.5], ["Au", "2d", "1/3", "2/3", 0.2881], ["Zn", "2d", "1/3", "2/3", 0.7025]], "relaxed_in": "r²SCAN", "starting_structure": "a calculated one from the Alexandria database"}, "values": {"plasma_frequency_eV": 6.41, "rms_fermi_velocity_1e5_m_per_s": 9.32, "resistivity_times_mean_free_path_1e-16_ohm_m2": 11.7, "lowest_plasma_frequency_eV": 5.37, "highest_plasma_frequency_eV": 6.87, "resistivity_times_mean_free_path_along_best_axis_1e-16_ohm_m2": 10.5, "resistivity_times_mean_free_path_along_worst_axis_1e-16_ohm_m2": 15.2}, "ground_state": {"method": "r²SCAN", "program": "dft", "energy_above_hull_meV_per_atom": 0, "magnetic_order": "none"}, "notes_on_the_results": {"notes": ["The plasma frequency is 6.87 eV in the ab plane and 5.37 along c, with a root mean square of 6.41. On their own k-mesh, these sums have 0.35 states per eV and atom at the Fermi level.", "The resistivity times λ is 10.5 × 10⁻¹⁶ Ω m² in the ab plane and 15.2 along c, with a harmonic mean of 11.7."]}, "run_times": {"this_property": ["r²SCAN single point with band energies, 2 runs (6 atoms, 450 k-points): 13 s (bands at 82 k-points) and 22 s (bands at 238 k-points) on 4 vCPUs (AMD EPYC).", "r²SCAN single point with band energies, 3 runs (6 atoms, 450 k-points): from 7 s to 10 s (both of those: bands at 320 k-points) on 16 vCPUs (AMD EPYC), summing to 27 s.", "BoltzTraP2, band interpolation and Boltzmann transport, 3 runs (6 atoms, 5 bands): from 11 s (238 irreducible k-points) to 12 s (572 irreducible k-points) on 4 vCPUs (AMD EPYC), summing to 35 s.", "Together these used 12 vCPU-minutes."]}}